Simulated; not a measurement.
{"series": "The ions of Fe(CO)ₙ, in the gas", "what_changes": "the number of CO ligands, n", "about": "These values are gathered from the members' own records, and the series may have further members that aren't given here. A pair of members is compared in the methods that have both. The methods disagree on it if two put it in opposite orders, each by more than any stated margin, and it's otherwise too close to tell if one is within that margin. Signs are counted likewise. A percentage is null where the mean size is within the margin. Agreement between methods doesn't show that they're right.", "quantities": [{"quantity": "the vertical ionisation energy, in eV", "methods_and_checks": ["Single points in PySCF, in a triple-zeta basis with diffuse functions (quadruple zeta for CCSD(T)), on ωB97X-D3(BJ) structures, with a shared spin–orbit shift and, unless the value is vertical, zero-point energy. A member may never have been made. The check that follows covers only the members that are marked as within it. On 24 measured vertical ionisation energies of transition metals' compounds (d⁰ and d¹⁰ halides and oxides, metallocenes and two carbonyls), ωB97M-V is off by a mean of 0.22 eV (2.3%), which passes the limit of 5% that was set beforehand, as do its trends."], "members": [{"member": "Fe(CO)", "note": "The methods disagree on the spin of Fe(CO): in CCSD(T) the triplet, at the anion's structure, is 0.06 eV below the relaxed quintet that is given, in electronic energy. The methods disagree on the spin of Fe(CO): the triplet is lower in ωB97M-V, by up to 0.18 eV. The relaxed Fe(CO) is taken as the quintet in every method.", "ωB97M-V": 6.32, "PBE0-D3(BJ)": 6.69, "r²SCAN-D4": 6.99, "B2GP-PLYP-D3(BJ)": 6.58, "CCSD(T)": 6.65}, {"member": "Fe(CO)2", "note": "CCSD(T) is unsure, since its triples move it by 0.60 eV for this value. In the reference determinant of CCSD(T), Fe(CO)2 is a mixture of spins (⟨S²⟩ is 2.26, against 2.00 for a pure triplet), which makes CCSD(T) and B2GP-PLYP-D3(BJ) less sure.", "ωB97M-V": 6.58, "PBE0-D3(BJ)": 6.55, "r²SCAN-D4": 6.66, "B2GP-PLYP-D3(BJ)": 6.94, "CCSD(T)": 6.75}, {"member": "Fe(CO)3", "note": "CCSD(T) is unsure, since its triples move it by 0.67 eV for this value. In the reference determinant of CCSD(T), Fe(CO)3 is a mixture of spins (⟨S²⟩ is 2.20, against 2.00 for a pure triplet), which makes CCSD(T) and B2GP-PLYP-D3(BJ) less sure.", "ωB97M-V": 7.28, "PBE0-D3(BJ)": 7.5, "r²SCAN-D4": 8.07, "B2GP-PLYP-D3(BJ)": 7.74, "CCSD(T)": 7.5}, {"member": "Fe(CO)4", "note": "The methods disagree on the spin of Fe(CO)4: the singlet is lower in B2GP-PLYP-D3(BJ), by up to 1.11 eV. The relaxed Fe(CO)4 is taken as the triplet in every method. In the reference determinant of B2GP-PLYP-D3(BJ), Fe(CO)4 is a mixture of spins (⟨S²⟩ is 2.44, against 2.00 for a pure triplet), which makes B2GP-PLYP-D3(BJ) less sure.", "ωB97M-V": 7.89, "PBE0-D3(BJ)": 8.25, "r²SCAN-D4": 8.56, "B2GP-PLYP-D3(BJ)": 8.41, "CCSD(T)": 8.18}, {"member": "Fe(CO)5", "note": "ωB97M-V is 0.41 eV from CCSD(T) for this value, so the main value is unsure. The double hybrid lies 1.18 eV outside the other functionals' range for this value. Either side may be wrong, as where one determinant describes a species badly.", "ωB97M-V": 8.21, "PBE0-D3(BJ)": 8.44, "r²SCAN-D4": 8.72, "B2GP-PLYP-D3(BJ)": 9.9, "CCSD(T)": 8.61}], "agreement": {"margin": 0.05, "all methods": {"on_each_member's_sign": {"agree": 5, "disagree": 0}, "on_each_pair's_order": {"agree": 9, "disagree": 1}}, "PBE0-D3(BJ) against ωB97M-V": {"on_each_member's_sign": {"agree": 5, "disagree": 0}, "on_each_pair's_order": {"agree": 9, "disagree": 1}, "mean_difference": 0.23, "mean_absolute_difference_as_percent_of_the_mean_size": 3.3, "mean_absolute_difference_in_changes_between_members_as_percent_of_their_mean_size": 18.5}, "r²SCAN-D4 against ωB97M-V": {"on_each_member's_sign": {"agree": 5, "disagree": 0}, "on_each_pair's_order": {"agree": 9, "disagree": 1}, "mean_difference": 0.544, "mean_absolute_difference_as_percent_of_the_mean_size": 7.5, "mean_absolute_difference_in_changes_between_members_as_percent_of_their_mean_size": 31.0}, "B2GP-PLYP-D3(BJ) against ωB97M-V": {"on_each_member's_sign": {"agree": 5, "disagree": 0}, "on_each_pair's_order": {"agree": 10, "disagree": 0}, "mean_difference": 0.658, "mean_absolute_difference_as_percent_of_the_mean_size": 9.1, "mean_absolute_difference_in_changes_between_members_as_percent_of_their_mean_size": 59.3}, "CCSD(T) against ωB97M-V": {"on_each_member's_sign": {"agree": 5, "disagree": 0}, "on_each_pair's_order": {"agree": 10, "disagree": 0}, "mean_difference": 0.282, "mean_absolute_difference_as_percent_of_the_mean_size": 3.9, "mean_absolute_difference_in_changes_between_members_as_percent_of_their_mean_size": 11.2}}}, {"quantity": "the adiabatic ionisation energy, in eV", "methods_and_checks": ["Single points in PySCF, in a triple-zeta basis with diffuse functions (quadruple zeta for CCSD(T)), on ωB97X-D3(BJ) structures, with a shared spin–orbit shift and, unless the value is vertical, zero-point energy. A member may never have been made. Each ion has the lowest form that any start reached. Other isomers weren't searched for, and may lie lower. The check that follows covers only the members that are marked as within it. On 23 measured adiabatic ionisation energies of transition metals' compounds (small oxides, carbonyls, Cp compounds and three monofluorides), ωB97M-V is off by a mean of 0.22 eV (2.9%), which passes the limit of 5% that was set beforehand, as do its trends."], "members": [{"member": "Fe(CO)", "note": "It's within the check. The methods disagree on the spin of Fe(CO): in CCSD(T) the triplet, at the anion's structure, is 0.06 eV below the relaxed quintet that is given, in electronic energy. The methods disagree on the spin of Fe(CO): the triplet is lower in ωB97M-V, by up to 0.18 eV. The relaxed Fe(CO) is taken as the quintet in every method. ωB97M-V is 0.40 eV from CCSD(T) for this value, so the main value is unsure.", "ωB97M-V": 6.3, "PBE0-D3(BJ)": 6.71, "r²SCAN-D4": 7.06, "B2GP-PLYP-D3(BJ)": 6.6, "CCSD(T)": 6.7}, {"member": "Fe(CO)2", "note": "It's within the check. ωB97M-V is 0.37 eV from CCSD(T) for this value, so the main value is unsure. CCSD(T) is unsure, since its triples move it by 0.73 eV for this value. Its own record has more doubts.", "ωB97M-V": 6.28, "PBE0-D3(BJ)": 6.41, "r²SCAN-D4": 6.64, "B2GP-PLYP-D3(BJ)": 6.83, "CCSD(T)": 6.65}, {"member": "Fe(CO)3", "note": "It's within the check. ωB97M-V is 0.54 eV from CCSD(T) for this value, so the main value is unsure. CCSD(T) is unsure, since its triples move it by 0.91 eV for this value. Its own record has more doubts.", "ωB97M-V": 6.62, "PBE0-D3(BJ)": 7.05, "r²SCAN-D4": 7.84, "B2GP-PLYP-D3(BJ)": 7.31, "CCSD(T)": 7.16}, {"member": "Fe(CO)4", "note": "It's within the check. The methods disagree on the spin of Fe(CO)4: the singlet is lower in B2GP-PLYP-D3(BJ), by up to 1.11 eV. The relaxed Fe(CO)4 is taken as the triplet in every method. The methods disagree on the spin of Fe(CO)4⁺: the quartet is lower in ωB97M-V, by up to 0.05 eV. The relaxed Fe(CO)4⁺ is taken as the doublet in every method. Its own record has more doubts.", "ωB97M-V": 6.96, "PBE0-D3(BJ)": 7.29, "r²SCAN-D4": 7.74, "B2GP-PLYP-D3(BJ)": 7.56, "CCSD(T)": 7.44}, {"member": "Fe(CO)5", "note": "It's within the check. ωB97M-V's adiabatic ionisation energy is 0.68 eV (8%) below the measured value that our check had for this molecule. CCSD(T) is within 0.03 eV of it. ωB97M-V is 0.65 eV from CCSD(T) for this value, so the main value is unsure. Its own record has more doubts.", "ωB97M-V": 7.3, "PBE0-D3(BJ)": 7.7, "r²SCAN-D4": 8.18, "B2GP-PLYP-D3(BJ)": 9.48, "CCSD(T)": 7.95}], "agreement": {"margin": 0.05, "all methods": {"on_each_member's_sign": {"agree": 5, "disagree": 0}, "on_each_pair's_order": {"agree": 8, "disagree": 2}}, "PBE0-D3(BJ) against ωB97M-V": {"on_each_member's_sign": {"agree": 5, "disagree": 0}, "on_each_pair's_order": {"agree": 9, "disagree": 0, "too_close_to_tell": 1}, "mean_difference": 0.34, "mean_absolute_difference_as_percent_of_the_mean_size": 5.1, "mean_absolute_difference_in_changes_between_members_as_percent_of_their_mean_size": 25.2}, "r²SCAN-D4 against ωB97M-V": {"on_each_member's_sign": {"agree": 5, "disagree": 0}, "on_each_pair's_order": {"agree": 8, "disagree": 1, "too_close_to_tell": 1}, "mean_difference": 0.8, "mean_absolute_difference_as_percent_of_the_mean_size": 12.0, "mean_absolute_difference_in_changes_between_members_as_percent_of_their_mean_size": 68.1}, "B2GP-PLYP-D3(BJ) against ωB97M-V": {"on_each_member's_sign": {"agree": 5, "disagree": 0}, "on_each_pair's_order": {"agree": 9, "disagree": 0, "too_close_to_tell": 1}, "mean_difference": 0.864, "mean_absolute_difference_as_percent_of_the_mean_size": 12.9, "mean_absolute_difference_in_changes_between_members_as_percent_of_their_mean_size": 144.4}, "CCSD(T) against ωB97M-V": {"on_each_member's_sign": {"agree": 5, "disagree": 0}, "on_each_pair's_order": {"agree": 9, "disagree": 0, "too_close_to_tell": 1}, "mean_difference": 0.488, "mean_absolute_difference_as_percent_of_the_mean_size": 7.3, "mean_absolute_difference_in_changes_between_members_as_percent_of_their_mean_size": 25.9}}}, {"quantity": "the adiabatic electron affinity, in eV", "methods_and_checks": ["Single points in PySCF, in a triple-zeta basis with diffuse functions (quadruple zeta for CCSD(T)), on ωB97X-D3(BJ) structures, with a shared spin–orbit shift and, unless the value is vertical, zero-point energy. A member may never have been made. Each ion has the lowest form that any start reached. Other isomers weren't searched for, and may lie lower. The check that follows covers only the members that are marked as within it. On 36 measured adiabatic electron affinities of transition metals' compounds (mostly oxides and carbonyls, with only two halides), ωB97M-V is off by a mean of 0.20 eV (9.8%), which passes the limit of 12% that was set beforehand, as do its trends."], "members": [{"member": "Fe(CO)", "note": "The methods disagree on the spin of Fe(CO): in CCSD(T) the triplet, at the anion's structure, is 0.06 eV below the relaxed quintet that is given, in electronic energy. The methods disagree on the spin of Fe(CO): the triplet is lower in ωB97M-V, by up to 0.18 eV. The relaxed Fe(CO) is taken as the quintet in every method. In ωB97M-V the neutral is 0.14 eV lower at the anion's structure than at its own, so it has a lower form. Its own record has more doubts.", "ωB97M-V": 0.97, "PBE0-D3(BJ)": 0.84, "r²SCAN-D4": 0.89, "B2GP-PLYP-D3(BJ)": 0.72, "CCSD(T)": 1.2}, {"member": "Fe(CO)2", "note": "The methods disagree on the spin of Fe(CO)2⁻: the quartet is lower in r²SCAN-D4, by up to 0.31 eV. The relaxed Fe(CO)2⁻ is taken as the doublet in every method. The double hybrid lies 0.72 eV outside the other functionals' range for this value. Either side may be wrong, as where one determinant describes a species badly. Its own record has more doubts.", "ωB97M-V": 0.87, "PBE0-D3(BJ)": 1.03, "B2GP-PLYP-D3(BJ)": 0.15, "CCSD(T)": 0.84}, {"member": "Fe(CO)3", "note": "The methods disagree on the spin of Fe(CO)3⁻: the quartet is lower in B2GP-PLYP-D3(BJ), by up to 0.21 eV. The relaxed Fe(CO)3⁻ is taken as the doublet in every method. ωB97M-V is 0.39 eV from CCSD(T) for this value, so the main value is unsure. Its own record has more doubts.", "ωB97M-V": 1.36, "PBE0-D3(BJ)": 1.58, "r²SCAN-D4": 1.91, "B2GP-PLYP-D3(BJ)": 1.48, "CCSD(T)": 1.75}, {"member": "Fe(CO)4", "note": "The methods disagree on the spin of Fe(CO)4: the singlet is lower in B2GP-PLYP-D3(BJ), by up to 1.11 eV. The relaxed Fe(CO)4 is taken as the triplet in every method. ωB97M-V is 0.45 eV from CCSD(T) for this value, so the main value is unsure. Its own record has more doubts.", "ωB97M-V": 1.92, "PBE0-D3(BJ)": 2.18, "r²SCAN-D4": 2.58, "B2GP-PLYP-D3(BJ)": 2.08, "CCSD(T)": 2.38}, {"member": "Fe(CO)5", "note": "Fe(CO)5⁻ has 1 stretched or broken Fe–C bond (3.75 Å). Without the long bond, its pieces are C4FeO4 (Hirshfeld charge -0.98) and CO (Hirshfeld charge -0.02). So this value isn't comparable with an intact ion's. In PBE0-D3(BJ) and r²SCAN-D4 the first search's form of Fe(CO)5⁻ is lower than the one given, by up to 0.23 eV. The double hybrid lies 1.86 eV outside the other functionals' range for this value. Either side may be wrong, as where one determinant describes a species badly. Its own record has more doubts.", "ωB97M-V": 0.68, "PBE0-D3(BJ)": 0.71, "r²SCAN-D4": 0.83, "B2GP-PLYP-D3(BJ)": -1.18, "CCSD(T)": 0.61}]}, {"quantity": "the peak of the total cross section for ionisation by electrons, in Å²", "methods_and_checks": ["The binary-encounter-Bethe (BEB) model, on PySCF's Hartree–Fock orbitals with its threshold moved to DFT's ionisation energy, or on G₀W₀'s levels from ωB97X-D3(BJ). Both have core potentials beyond Ne. On 1 measured peak cross section of a transition metal's compound, BEB on Hartree–Fock's levels is off by 0.30 Å² (2.0%), but that is too few to judge."], "members": [{"member": "Fe(CO)", "note": "The methods disagree on the spin of Fe(CO): in CCSD(T) the triplet, at the anion's structure, is 0.06 eV below the relaxed quintet that is given, in electronic energy. The methods disagree on the spin of Fe(CO): the triplet is lower in ωB97M-V, by up to 0.18 eV. The relaxed Fe(CO) is taken as the quintet in every method.", "BEB on Hartree–Fock's levels": 6.71, "BEB on G₀W₀'s levels": 7.75}, {"member": "Fe(CO)2", "note": "In the reference determinant of CCSD(T), Fe(CO)2 is a mixture of spins (⟨S²⟩ is 2.26, against 2.00 for a pure triplet), which makes CCSD(T) and B2GP-PLYP-D3(BJ) less sure.", "BEB on Hartree–Fock's levels": 8.49, "BEB on G₀W₀'s levels": 10.9}, {"member": "Fe(CO)3", "note": "In the reference determinant of CCSD(T), Fe(CO)3 is a mixture of spins (⟨S²⟩ is 2.20, against 2.00 for a pure triplet), which makes CCSD(T) and B2GP-PLYP-D3(BJ) less sure.", "BEB on Hartree–Fock's levels": 11.1, "BEB on G₀W₀'s levels": 13.7}, {"member": "Fe(CO)4", "note": "The methods disagree on the spin of Fe(CO)4: the singlet is lower in B2GP-PLYP-D3(BJ), by up to 1.11 eV. The relaxed Fe(CO)4 is taken as the triplet in every method. In the reference determinant of B2GP-PLYP-D3(BJ), Fe(CO)4 is a mixture of spins (⟨S²⟩ is 2.44, against 2.00 for a pure triplet), which makes B2GP-PLYP-D3(BJ) less sure.", "BEB on Hartree–Fock's levels": 12.8, "BEB on G₀W₀'s levels": 16.0}, {"member": "Fe(CO)5", "BEB on Hartree–Fock's levels": 15.4, "BEB on G₀W₀'s levels": 18.3}], "agreement": {"BEB on G₀W₀'s levels against BEB on Hartree–Fock's levels": {"on_each_member's_sign": {"agree": 5, "disagree": 0}, "on_each_pair's_order": {"agree": 10, "disagree": 0}, "mean_difference": 2.43, "mean_absolute_difference_as_percent_of_the_mean_size": 22.3, "mean_absolute_difference_in_changes_between_members_as_percent_of_their_mean_size": 22.2}}}, {"quantity": "the mean static electronic polarisability, in Å³", "methods_and_checks": ["ωB97M-V without its VV10 term, in PySCF, with all electrons in x2c-TZVPPall and diffuse functions. The polarisability is the electronic part alone, from the dipole in small static fields. The check that follows covers only the members that are marked as within it. On 16 measured polarisabilities (of hydrides, halides, three metallocenes and OsO4), ωB97M-V is off by a mean of 0.31 Å³ (3.6%), which passes the limit of 6% that was set beforehand, as do its trends."], "members": [{"member": "Fe(CO)", "note": "The methods disagree on the spin of Fe(CO): in CCSD(T) the triplet, at the anion's structure, is 0.06 eV below the relaxed quintet that is given, in electronic energy. The methods disagree on the spin of Fe(CO): the triplet is lower in ωB97M-V, by up to 0.18 eV. The relaxed Fe(CO) is taken as the quintet in every method.", "ωB97M-V": 11.9}, {"member": "Fe(CO)2", "note": "In the reference determinant of CCSD(T), Fe(CO)2 is a mixture of spins (⟨S²⟩ is 2.26, against 2.00 for a pure triplet), which makes CCSD(T) and B2GP-PLYP-D3(BJ) less sure.", "ωB97M-V": 13.8}, {"member": "Fe(CO)3", "note": "In the reference determinant of CCSD(T), Fe(CO)3 is a mixture of spins (⟨S²⟩ is 2.20, against 2.00 for a pure triplet), which makes CCSD(T) and B2GP-PLYP-D3(BJ) less sure.", "ωB97M-V": 12.6}, {"member": "Fe(CO)4", "note": "The methods disagree on the spin of Fe(CO)4: the singlet is lower in B2GP-PLYP-D3(BJ), by up to 1.11 eV. The relaxed Fe(CO)4 is taken as the triplet in every method. In the reference determinant of B2GP-PLYP-D3(BJ), Fe(CO)4 is a mixture of spins (⟨S²⟩ is 2.44, against 2.00 for a pure triplet), which makes B2GP-PLYP-D3(BJ) less sure.", "ωB97M-V": 14.2}, {"member": "Fe(CO)5", "ωB97M-V": 15.2}]}]}